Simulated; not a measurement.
{"reaction": "MgCp2(NCMe) → MgCp2 + MeCN", "what": "Loss of NCMe from (acetonitrile)bis(cyclopentadienyl)magnesium as a neutral molecule, in the gas", "ligands": {"Cp": "cyclopentadienyl", "NCMe": "acetonitrile"}, "about": "Each species is calculated as one uncharged molecule in vacuum, in its lowest form found, whatever its form in a real solid, liquid or vapour. Molecules are chosen to fill series, and some have never been made.", "series": ["Loss of L from MgCp2L as a neutral molecule, in the gas"], "method": {"program": "The DFT code, in Gaussian basis sets, with all electrons and scalar relativity (X2C).", "structures": "Shapes, conformers and spins were searched with the learned potential OrbMol-v2. The lowest few of each spin were then relaxed in PBE0-D3(BJ), which also gave the harmonic vibrations. That used x2c-TZVPPall on C and H, and the energies' basis on other atoms.", "energies": "Single points on those structures, each with a search for lower electronic states, in x2c-TZVPPall (quadruple zeta from K on) with added diffuse functions, and with no counterpoise correction. Open shells are unrestricted, and so is a singlet where that lowers it. Each species has the spin that is lowest in ωB97M-V, which is the main method. ωB97M(2) is a double hybrid.", "CCSD(T)": "On restricted Hartree–Fock orbitals, in x2c-TZVPPall, plus MP2's change on going to x2c-QZVPPall with added diffuse functions. Hf to Hg instead have cc-pwCVTZ-PP and cc-pwCVQZ-PP, with core potentials. The valence is correlated, with any shells just under it, and the rest is frozen. It isn't extrapolated to a complete basis.", "thermal_terms": "An ideal gas at 1 bar, of rigid rotors with PBE0-D3(BJ)'s unscaled harmonic vibrations. The entropy of modes under about 100 cm⁻¹ is damped by Grimme's formula. Only one conformer counts, so entropies and free energies of floppy molecules are rough. All the methods share these terms, and the spin–orbit shift.", "charges_and_bond_orders": "Intrinsic charges and spin populations come from the DFT code's own form of intrinsic atomic orbitals, and bond orders are Wiberg–Mayer indices in similar orbitals.", "spin_orbit_coupling": "Only degenerate radicals' first-order lowering is counted, from their PBE0 orbitals, or for a free atom from the DFT code's built-in PBE atom."}, "check_against_measurements": "This reaction counts as unchecked, as the check had too few cases like it. On 25 measured binding enthalpies of neutral ligands (mostly CO on transition metals, and amines and ethers on group 13), ωB97M-V is off by a mean of 13 kJ/mol (12%), and misses the marks that were set beforehand.", "check_of_the_search": "Of 139 random reactions that were searched again, with 2.5 times the effort and other random starts, 0 of 263 species and 2 of 32 saddles came out over 4 kJ/mol lower. The largest fall in a barrier was 41 kJ/mol (13%). The reaction enthalpies moved by a mean of 0.1 kJ/mol (0.04%). That leaves out 1 whose repeat hadn't ended.", "products_less_reactants": {"enthalpy_at_298_K_kJ_per_mol": {"ωB97M-V": 18.0, "PBE0-D3(BJ)": 18.8, "r²SCAN-D4": 20.9, "ωB97M(2)": 16.9, "CCSD(T)": 16.9}, "agreement": "The 5 values agree on its sign. They span 4 kJ/mol, or 22% of ωB97M-V's.", "its_parts_kJ_per_mol": {"ωB97M-V electronic energy": 22.6, "spin–orbit shift": 0.0, "PBE0-D3(BJ) zero-point energy": -1.9, "heating to 298 K": -2.7}, "PBE0-D3(BJ)_entropy_at_298_K_J_per_mol_K": 111, "ωB97M-V_Gibbs_energy_at_1_bar_kJ_per_mol": {"298 K": -15, "500 K": -41, "700 K": -66}, "D3(BJ)_dispersion's_part_of_PBE0's_value_kJ_per_mol": 13.2}, "the_broken_bond_in_PBE0-D3(BJ)": {"ligand": "NCMe", "distances_Å": {"Mg–N": 2.195}, "bond_order": 0.16, "relaxed_force_constant_N_per_m": 44, "ligand's_intrinsic_charge_e": 0.04, "ligand's_Bader_charge_e": -0.03, "electronic_energy_to_part_the_unrelaxed_fragments_kJ_per_mol": 62, "their_relaxation_afterwards_kJ_per_mol": {"the rest": -39, "the ligand": 0}}, "ceilings_on_the_rate": {"method": "A rough ceiling, as no path was searched: the equilibrium constant, times the rate at which the two products would rejoin if every collision of hard spheres 5 Å across did so, and at most kT/h. A barrier to rejoining, a change of spin or the need to line up makes the real rate lower, perhaps by powers of ten. It's the forward rate alone, in the high-pressure limit, so a small molecule at a reactor's pressure can be far slower, and a surface far faster. The rates aren't checked against measurements, and an error of 10 kJ/mol changes one 8-fold at 300 °C. The methods share their entropies, whose error can be tenfold too, and isn't in the spread.", "200 °C": "In every method it's at the cap that kT/h sets, 10^13.0 per s, so the energies don't limit it.", "300 °C": "In every method it's at the cap that kT/h sets, 10^13.1 per s, so the energies don't limit it.", "400 °C": "In every method it's at the cap that kT/h sets, 10^13.1 per s, so the energies don't limit it."}, "species": [{"species": "MgCp2(NCMe)", "name": "(acetonitrile)bis(cyclopentadienyl)magnesium", "formula": "C12H13MgN", "spin": "singlet", "starts_relaxed": {"by the learned potential": 48, "by DFT, until clearly higher": 4}, "in_PBE0-D3(BJ)": {"bonds_to_the_centre": [{"ligand": "Cp", "count": 2, "binds": "by 5 of its 5 possible donor atoms", "distances_Å": {"Mg–C": [2.383, 2.383, 2.412, 2.421, 2.446]}, "sum_of_those_bonds'_orders": 0.25, "ligand's_intrinsic_charge_e": -0.9}, {"ligand": "NCMe", "count": 1, "distances_Å": {"Mg–N": 2.195}, "bond_order": 0.16, "relaxed_force_constant_N_per_m": 44, "ligand's_intrinsic_charge_e": 0.04}], "angles_degrees": {"Cp–Mg–Cp": [147], "Cp–Mg–N": [107]}, "centre's_charge_e": {"intrinsic": 1.75, "Bader": 1.74}, "dipole_moment_D": 7.91, "highest_filled_level_eV": -5.47, "orbital_gap_eV": 4.68, "zero_point_energy_kJ_per_mol": 560.7, "entropy_at_298_K_J_per_mol_K": 521, "strongest_harmonic_infrared_bands_[cm⁻¹,km/mol]": [[397, 110], [781, 458], [792, 54], [1036, 88], [3243, 42]], "atoms_Å": "Mg 0.000 0.000 0.000; C -0.542 2.248 -0.684; C -0.820 2.127 0.696; C 0.400 1.910 1.369; C 1.435 1.907 0.406; C 0.852 2.127 -0.858; H -1.268 2.433 -1.463; H -1.797 2.176 1.152; H 0.521 1.776 2.434; H 2.489 1.779 0.609; H 1.378 2.183 -1.800; C -2.089 -1.140 0.146; C -1.578 -1.034 1.456; C -0.404 -1.817 1.531; C -0.204 -2.421 0.273; C -1.238 -1.997 -0.587; H -2.980 -0.656 -0.228; H -1.999 -0.445 2.256; H 0.213 -1.951 2.408; H 0.605 -3.087 0.013; H -1.369 -2.289 -1.619; C 3.365 -1.535 -3.035; C 2.350 -1.072 -2.119; N 1.544 -0.704 -1.393; H 3.235 -1.053 -4.004; H 3.292 -2.615 -3.160; H 4.353 -1.286 -2.646"}}, {"species": "MgCp2", "name": "bis(cyclopentadienyl)magnesium", "formula": "C10H10Mg", "spin": "singlet", "starts_relaxed": {"by the learned potential": 32, "by DFT, until clearly higher": 1}, "in_PBE0-D3(BJ)": {"bonds_to_the_centre": [{"ligand": "Cp", "count": 2, "binds": "by 5 of its 5 possible donor atoms", "distances_Å": {"Mg–C": [2.323, 2.323, 2.323, 2.324, 2.324]}, "sum_of_those_bonds'_orders": 0.31, "ligand's_intrinsic_charge_e": -0.9}], "angles_degrees": {"Cp–Mg–Cp": [180]}, "centre's_charge_e": {"intrinsic": 1.79, "Bader": 1.71}, "dipole_moment_D": 0.01, "highest_filled_level_eV": -6.36, "orbital_gap_eV": 6.09, "zero_point_energy_kJ_per_mol": 439.6, "entropy_at_298_K_J_per_mol_K": 390, "strongest_harmonic_infrared_bands_[cm⁻¹,km/mol]": [[502, 90], [797, 558], [1035, 85], [1154, 8], [3247, 12]], "atoms_Å": "Mg 0.000 0.000 0.000; C 0.705 0.125 -2.211; C 1.065 1.336 -1.575; C -0.123 1.995 -1.184; C -1.218 1.192 -1.578; C -0.707 0.036 -2.212; H 1.387 -0.598 -2.632; H 2.071 1.699 -1.426; H -0.184 2.951 -0.685; H -2.263 1.426 -1.433; H -1.291 -0.767 -2.636; C 0.603 0.013 2.243; C 1.249 -1.086 1.632; C 0.253 -1.985 1.184; C -1.008 -1.440 1.519; C -0.792 -0.205 2.173; H 1.090 0.864 2.696; H 2.316 -1.222 1.536; H 0.426 -2.927 0.686; H -1.968 -1.894 1.321; H -1.558 0.448 2.564"}}, {"species": "MeCN", "name": "acetonitrile", "formula": "C2H3N", "smiles": "CC#N", "spin": "singlet"}], "run_times": ["search over shapes, conformers and spins, with the learned potential OrbMol-v2, 3 runs (6 to 27 atoms): 12 to 285 s each on 4 vCPUs (AMD EPYC).", "PBE0-D3(BJ) relaxations and vibrations, in the DFT code (27 atoms): 258 s on 16 vCPUs (AMD EPYC).", "single points in four functionals, with PBE0's charges and bond orders, in the DFT code (27 atoms): 142 s on 16 vCPUs (AMD EPYC).", "PBE0-D3(BJ) relaxations and vibrations, in the DFT code (21 atoms): 76 s on 8 vCPUs (AMD EPYC).", "single points in four functionals, with PBE0's charges and bond orders, in the DFT code (21 atoms): 90 s on 8 vCPUs (AMD EPYC).", "PBE0-D3(BJ) relaxations and vibrations, in the DFT code (6 atoms): 22 s on 4 vCPUs (AMD EPYC).", "single points in four functionals, with PBE0's charges and bond orders, in the DFT code (6 atoms): 14 s on 4 vCPUs (AMD EPYC).", "CCSD(T) in a triple-zeta basis, and MP2 in a quadruple-zeta one, in the DFT code (27 atoms): 67 s on one H200.", "CCSD(T) in a triple-zeta basis, and MP2 in a quadruple-zeta one, in the DFT code (21 atoms): 328 s on 32 vCPUs (AMD EPYC).", "CCSD(T) in a triple-zeta basis, and MP2 in a quadruple-zeta one, in the DFT code (6 atoms): 6 s on 4 vCPUs (AMD EPYC).", "PBE0-D3(BJ) single points of the two unrelaxed fragments, in the DFT code (21 atoms): 14 s on 8 vCPUs (AMD EPYC)."]}